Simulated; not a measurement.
{"formula": "IrSbSe", "space_group": "P2_13", "property": "self-trapping of a carrier as a small polaron", "of": {"carrier": "electron"}, "method": {"name": "r²SCAN supercell at one k-point, searched from several distortions in PBEsol, with the carrier's self-interaction avoided by taking its energy from an orbital of the distorted, neutral cell and its forces from a run with a twentieth of it", "program": "VASP 6.6.1, with our DFT code for the permittivities", "known_error": "In 34 cases in oxides and halides, of which only three were free holes, it agreed with measurement on whether a carrier traps itself."}, "notes": ["A starting distortion around a single atom was calculated for Ir and Sb, and for no other element.", "The values leave out spin–orbit coupling.", "The remaining notes are on the crystal's structure and ground state.", "The gap in r²SCAN is typically 20 to 30% too narrow, by our tests."], "caution": "Some of these results are doubtful; see the notes after them.", "values": {"trapping_energy_eV": 0.0}, "structure": {"cell": {"a": 6.229}, "sites": [["Ir", "4a", 0.254, 0.254, 0.254], ["Sb", "4a", 0.626, 0.626, 0.626], ["Se", "4a", 0.8703, 0.8703, 0.8703]], "relaxed_in": "r²SCAN", "starting_structure": "a calculated one from the Materials Project"}, "ground_state": {"method": "r²SCAN", "program": "our DFT code", "energy_above_hull_meV_per_atom": 0, "magnetic_order": "none"}, "notes_on_the_results": {"notes": ["The supercell has 48 atoms, and its images lie 10.8 Å apart. In that cell, at one mean-value k-point, away from Γ, VASP relaxed four starting distortions with PBEsol, in which none bound the electron, and then the likeliest of them with r²SCAN. In r²SCAN, at that k-point, the undistorted cell's lowest empty orbital is 74% on Ir, 16% on Se and 10% on Sb, counting only what lies within spheres about the atoms, which would miss much of it if it is s-like.", "No self-trapped electron was found. From the likeliest starting structure it spread too far to count as localised in both functionals, even when the forces that it exerts on the atoms were artificially increased. So the trapping energy is given as 0. A large polaron, wider than the cell, isn't ruled out.", "Another form of this crystal is 2 meV per atom lower, so this one may be unstable to a distortion that this supercell can't hold."]}, "run_times": {"this_property": ["Our DFT code, r²SCAN single point (12 atoms, 54 k-points): 10 s on 4 vCPUs (AMD EPYC).", "Our DFT code, r²SCAN DFPT Γ-point phonons, permittivity and Born charges with their ground state (12 atoms, 54 k-points, further k-points of its own for the field's response): 41 s on 16 vCPUs (AMD EPYC)."]}}